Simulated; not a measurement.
{"formula": "Cs(BF4)2", "space_group": "C2/m", "property": "effective masses", "method": {"name": "r²SCAN without spin–orbit coupling or phonons, as the bare bands' conductivity masses, averaged over each edge's carriers at 300 K", "program": "The DFT code and BoltzTraP2 26.3.1"}, "notes": ["A carrier's mass is the harmonic mean over directions.", "The distance to the next band is the least at one k-point, among the states within 0.1 eV of the edge.", "A density-of-states mass is that of one band with both spins which would hold as many carriers.", "The moments are held in their order, which a real crystal may have lost at 300 K. Another order, even of nearly the same energy, can halve or double a heavy mass.", "Values are capped at 50 mₑ. A heavier mass is only rough, and the interpolation's noise can make it far too light.", "Coordinates of k are in the reciprocal axes of the conventional cell.", "The remaining notes are on the crystal's structure and ground state.", "Where the moments lie on non-metals, the gap in r²SCAN can be far narrower than a hybrid functional's.", "r²SCAN can choose the wrong magnetic order, or give one to a crystal that really has none."], "caution": "Some of these results are doubtful; see the notes after them.", "values": {"electron_mass_mₑ": "over 50", "electron_masses_by_direction_mₑ": {"at 9° from the normal to the ab plane": "over 50", "at 9° from a": "over 50", "along b": "over 50"}, "electron_density_of_states_mass_mₑ": 25, "effective_density_of_conduction_states_at_300_K_per_cm3": 3.1e+21, "conduction_bottom_at": "near k = (0.89, 0.06, −0.75)", "distance_to_the_next_conduction_band_of_its_spin_eV": "over 5", "distance_to_the_conduction_bottom_of_the_other_spin_eV": "over 5", "hole_mass_mₑ": 20, "hole_masses_by_direction_mₑ": {"at 10° from c": 14, "along b": 18, "at 10° from the normal to the bc plane": "over 50"}, "hole_density_of_states_mass_mₑ": 11, "effective_density_of_valence_states_at_300_K_per_cm3": 9.4e+20, "valence_top_at": "zone-boundary point k = (0, 0, 0.5)", "distance_to_the_next_valence_band_of_its_spin_eV": 0.0, "distance_to_the_valence_top_of_the_other_spin_eV": 0.02}, "structure": {"cell": {"a": 8.592, "b": 6.88, "c": 7.326, "beta": 123.37}, "sites": [["Cs", "2a", 0, 0, 0], ["B", "4i", 0.2524, 0, 0.7129], ["F", "4i", 0.2134, 0, 0.5043], ["F", "4i", 0.4638, 0, 0.8435], ["F", "8j", 0.199, 0.1656, 0.7675]], "relaxed_in": "r²SCAN", "starting_structure": "a calculated one from the Alexandria database"}, "ground_state": {"method": "r²SCAN", "program": "dft", "energy_above_hull_meV_per_atom": 38, "magnetic_order": "ferromagnetic", "kind_of_order_is_decided_in_this_method": false}, "notes_on_the_results": {"notes": ["Electrons, whose edge lies at a point near k = (0.89, 0.06, −0.75): 62 mₑ at 9° from the normal to the ab plane, 460 at 9° from a and 890 along b, with a harmonic mean of 160. Their density-of-states mass, that of one band with both spins which would hold as many carriers as all their valleys do, is 24.8 mₑ. At the edge's own wavevector, the next band of its spin lies 9.77 eV higher. Among the states within 0.1 eV of the edge, that vertical distance falls to about 8.16 eV. The other spin's edge lies about 8.15 eV higher.", "Holes, whose edge lies at the zone-boundary point k = (0, 0, 0.5): 13.8 mₑ at 10° from c, 17.5 along b and 56 at 10° from the normal to the bc plane, with a harmonic mean of 20.3. Their density-of-states mass, that of one band with both spins which would hold as many carriers as all their valleys do, is 11.2 mₑ. At the edge's own wavevector, the next band of its spin lies 0.22 eV lower. Among the states within 0.1 eV of the edge, that vertical distance falls to zero. The other spin's edge lies about 0.02 eV lower.", "HSE06 puts the conduction bottom at zone-boundary point k = (0.5, 0.5, −0.5), so the electrons' masses may differ from these.", "HSE06 puts the valence top at zone-boundary point k = (0.5, 0.5, −0.5), so the holes' masses may differ from these.", "The gap of these bands, 1.11 eV, is well under HSE06's, 2.66, so their edges may be other states than the real ones, or have other shapes.", "The remaining notes are on the crystal's structure and ground state.", "The magnetic order is undecided, since the lowest states are too close to rank with confidence."], "on_the_method": {"known_error": "We have no test on magnets or on bands as narrow as its electrons' and holes', whose masses depend strongly on the functional, and whose real carriers often hop as small polarons."}}, "run_times": {"this_property": ["r²SCAN single point with band energies, 5 runs (11 atoms, 252 k-points, spin-polarised): from 11 s (bands at 89 k-points) to 21 s (bands at 320 k-points) on 16 vCPUs (Intel Xeon), summing to 80 s.", "BoltzTraP2, band interpolation and Boltzmann transport (11 atoms, 11 bands, 148 irreducible k-points): 9 s on 4 vCPUs (AMD EPYC).", "Together these used 22 vCPU-minutes."]}}